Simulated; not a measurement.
{"formula": "Mo", "space_group": "Im-3m", "property": "relaxed structure and ground state", "method": {"name": "LDA", "program": "dft", "in_general": "The crystal is relaxed with density functional theory in a plane-wave PAW code, using LDA, the local density approximation, with spin. DFT starts from a learned potential's guess (PET-MAD or PET-OMat) where that lies near the starting structure, and from the starting structure too where the guess goes far. A few collinear magnetic orders are tried wherever a moment survives, and the relaxation keeps the starting symmetry unless such an order lowers it. All this is at 0 K, for perfectly ordered crystals, without zero-point energy, spin–orbit coupling, a Hubbard U or long-range dispersion forces."}, "structure": {"cell": {"a": 3.111}, "sites": [["Mo", "2a", 0, 0, 0]], "relaxed_in": "LDA", "starting_structure": "a measured one from the Crystallography Open Database", "before_relaxation": {"space_group": "Im-3m", "cell": {"a": 3.146}, "sites": [["Mo", "2a", 0, 0, 0]]}}, "values": {"volume_Å3_per_atom": 15.06, "density_g_per_cm3": 10.58, "formation_energy_eV_per_atom": 0.0, "band_gap_eV": 0.0, "magnetic_order": "none"}, "measured": ["Measured at an unlisted temperature: a = 3.146 Å (Bernuy-Lopez et al., Chemistry of Materials, 2007; COD 4001313). The relaxed volume is 3.3% smaller."], "notes_on_the_results": {"notes": ["Relaxed Mo: space group Im-3m, 1 atom in the primitive cell, 15.06 Å³ per atom, 10.58 g/cm³", "Neighbours: Mo has 14 Mo (8 at 2.69 and 6 at 3.11 Å).", "Formation energy: 0.000 eV per atom, from bcc Mo (space group Im-3m).", "Magnetism: no moments. No lower state came from starting with parallel spins.", "Band gap (LDA): none, so it is a metal. The density of states at the Fermi level, averaged over about 0.1 eV, is 0.60 per eV per atom."]}, "run_times": {"this_calculation": ["LDA single point, 3 runs (1 atom): from 1 s (9×9×9 k-mesh, spin-polarised) to 1 s (16×16×16 k-mesh, light settings) on 4 vCPUs (AMD EPYC), summing to 3 s.", "LDA relaxation, 2 runs (1 atom, 4 steps): 3 s (25×25×25 k-mesh) and 5 s (19×19×19 k-mesh) on 4 vCPUs.", "LDA single point with band energies (1 atom, 15×15×15 k-mesh, bands at 413 k-points): 3 s on 4 vCPUs (Intel Xeon).", "Together these used 56 vCPU-seconds."]}}